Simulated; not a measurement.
{"property": "migration barrier of a dopant or an impurity", "host": "SrTiO3", "host_structure": "tetragonal", "guest": "Cr", "defect": "interstitial Cr", "charge": 2, "unpaired_electrons": 4, "choice_of_charge": "A rough first look in r²SCAN tried the charges +3, +2, +1 and 0, and set aside +1 and 0, for which it had no lowest form that held its carriers. This one was taken as the lowest of the rest over part of the gap. It needn't be the stable one at a given Fermi level.", "definition": "The highest point of the lowest path that was found on which the guest can travel without end in at least one direction, counted from the defect's lowest form (a form is a relaxed local minimum), at a fixed charge and spin. As for diffusion in equilibrium, the path needn't pass through that form, though a guest that starts there has to get out of it first. The guest may take a host atom's site while that atom stays beside it (within 3.3 Å for the lowest form, unless the path has a lower one, and about 4.7 Å on the way, or 0.3 Å more in the larger cell). It leaves out the energy to form the defect, and any trapping at others.", "method": "Plane-wave PAW DFT in our DFT code, on the host's r²SCAN lattice, with the supercell fixed and all atoms free. Forms were relaxed from many starts and joined by climbing-image elastic bands, in r²SCAN at 420 eV, in 80 sites with one mean-value k-point. The search then went on from its low forms and hops in 270 sites with one mean-value k-point. In all it took 133 relaxations and 102 bands in r²SCAN. r²SCAN's barrier is from single points on the deciding structures, at 520 eV with 2×2×2 k-points. HSE06's adds to each of those the change from r²SCAN to HSE06 in the 80-site cell, where both relaxed the forms and the bands. HSE06 had no search of its own. The number of unpaired electrons was held, and a path on which it changes could be lower. A charged cell has a uniform background, and no correction, which would nearly cancel in a barrier. There is no zero-point, thermal, spin–orbit or added dispersion term.", "known_errors": "Against measured barriers of interstitials, r²SCAN missed 13 in covalent semiconductors, mostly silicon, by 0.11 eV on average (at worst 0.75 too low); 5 of H, Li and He in TiO₂, SnO₂ and In₂O₃ by 0.42 eV on average (at worst 1.15 too low); and 10 loosely measured ones, most in nitrides, by 0.43 eV on average (at worst 1.15 too low). HSE06 did about as well. None was of a halogen or in HfO₂, ZrO₂ or Al₂O₃, and a measured barrier can include trapping or be along a harder direction. The search can miss a lower form or path. A second one, with other random starts and twice the effort, moved 3 of 97 barriers by over 0.1 eV. VASP, on the same structures, came within 0.02 eV of 18 r²SCAN barriers of closed-shell defects in hosts with a gap, on average, and 0.11 at worst.", "doubts": ["Some of these results are doubtful; see the notes after them."], "migration_barrier_eV": {"r2SCAN": 1.55, "HSE06": 2.0}, "r2SCAN_barrier_is_for_travel": "in all three dimensions, to within about 0.05 eV", "directions": {"about": "These are r²SCAN's as relaxed, and those by extent count from form A. Directions and planes are in the conventional cell, and stand for their equivalents, which together may span more dimensions than one path does. All but the lowest had a lighter search, and so are upper bounds.", "r2SCAN_barriers_by_extent_of_travel_eV": {"within the (1 1 0) plane": 1.55, "in all three dimensions": 1.58}}, "path": {"about": "Structures and energies here are r²SCAN's as relaxed, before the final single points, and energies count from form A. A letter stands for all of a form's copies by symmetry, and a hop may be taken either way. Up to five of the lowest forms are listed, with those on the path. Other atoms than those named may lie well off their sites.", "forms": {"A": {"r2SCAN_energy_eV": 0.0, "is": "Cr between the sites. Nearest to the guest are 4 O at 1.93 to 1.94 Å."}, "B": {"r2SCAN_energy_eV": 0.08, "is": "Cr between the sites. Nearest to the guest are 4 O at 1.94 Å."}, "C": {"r2SCAN_energy_eV": 1.24, "is": "Cr between the sites. Nearest to the guest are 5 O at 1.77 to 1.97 Å."}, "D": {"r2SCAN_energy_eV": 1.25, "is": "Cr between the sites. Nearest to the guest are 5 O at 1.77 to 1.97 Å."}, "E": {"r2SCAN_energy_eV": 1.31, "is": "Cr between the sites. Nearest to the guest are 5 O at 1.77 to 1.97 Å."}}, "hops": [{"hop": 1, "between": ["A", "B"], "largest_moves": "Cr by 2.8 Å", "r2SCAN_energies_along_it_eV": [0.0, 0.01, 0.01, 1.05, 1.26, 1.28, 1.55, 0.07, 0.07, 0.08], "is_the_highest": true, "its_moments_or_occupations_change_on_the_way": true}], "a_sequence_of_hops_that_repeats": [1, 1], "at_the_highest_saddle": "Nearest to the guest are 4 O at 1.85 to 2.07 Å."}, "r2SCAN_as_relaxed_by_sites_in_the_supercell_eV": {"80": 1.64, "270": 1.55, "80, for the larger cell's form and saddle": 1.65}, "structures": {"about": "The cells are the host's r²SCAN ones. The atoms are those within 4.5 Å of the guest, in Å from it, as r²SCAN relaxed them. The saddle needn't lie beside the lowest form.", "space_group": "I4/mcm (140)", "conventional_cell_ang": [[5.518, 0.0, 0.0], [0.0, 5.518, 0.0], [0.0, 0.0, 7.827]], "supercell_ang": [[-16.554, 0.0, 0.0], [0.0, 16.554, 0.0], [8.277, -8.277, -11.741]], "lowest_form": ["Cr 0.00 0.00 0.00", "O -1.36 1.37 0.17", "O 1.37 -1.36 -0.09", "O -1.38 -1.36 -0.04", "O 1.36 1.37 0.12", "Sr 0.02 0.01 2.55", "Sr 0.00 0.06 -2.57", "Ti 0.01 -2.84 -0.06", "Ti -2.84 0.03 -0.07", "Ti 2.86 0.03 -0.06", "Ti 0.01 2.87 -0.07", "O -0.02 2.61 -1.95", "O 0.03 -2.60 2.01", "O -2.69 0.14 -1.95", "O 2.75 0.14 -1.95", "O 2.72 -0.09 2.01", "O -2.78 -0.10 2.01", "O -0.03 -2.85 -1.95", "O 0.03 2.90 2.01", "Sr -2.74 -2.73 1.94", "O 1.38 -4.11 0.09", "Sr 2.77 -2.73 1.93", "O 4.12 -1.36 -0.05", "O -1.36 -4.12 0.13", "O -4.11 1.41 0.08", "O -4.13 -1.34 -0.09", "Sr -2.73 2.77 1.94", "O -1.39 4.13 -0.06", "O 4.13 1.39 0.11", "Sr -2.74 -2.73 -2.02", "O 1.37 4.14 -0.09", "Sr 2.76 2.77 1.94", "Sr 2.76 -2.72 -2.02", "O 1.41 -1.40 -3.90", "O -1.40 -1.39 -3.93", "Sr -2.75 2.79 -2.02", "O -1.41 1.44 3.92", "Sr 2.77 2.79 -2.01", "O 1.39 1.43 3.96"], "highest_saddle": ["Cr 0.00 0.00 0.00", "O 0.25 -0.63 1.72", "O -0.87 -1.63 -0.56", "O 1.73 0.62 -0.66", "O 0.05 1.85 0.94", "Sr -1.85 1.42 -0.76", "Ti 1.71 1.04 1.55", "O 0.14 -0.42 -2.69", "Ti -1.33 -1.88 1.47", "Sr 1.72 -2.08 -0.70", "O -2.53 -0.34 1.25", "Ti 1.46 0.96 -2.54", "O 0.11 2.30 -2.41", "Ti -1.29 -1.76 -2.55", "O 3.04 -0.32 1.54", "O 0.02 -3.35 1.40", "O -2.63 -0.39 -2.48", "Sr -1.26 0.93 3.29", "O 1.55 1.23 3.34", "O -2.76 2.46 1.29", "O 2.79 2.47 1.24", "Sr 1.44 3.70 -0.61", "O 2.91 -0.51 -2.78", "O -1.45 -1.94 3.32", "O 0.19 -3.19 -2.59", "O -1.34 3.85 -0.64", "Sr 1.56 -1.89 3.38", "Ti -1.33 3.78 1.39", "O -2.71 -3.11 1.14", "O -4.19 0.99 -0.65", "O 2.83 -3.11 1.31", "Sr 4.27 0.94 -0.59", "Ti -4.09 0.94 1.41", "O 2.90 2.31 -2.46", "Sr -4.08 -1.76 -0.59"]}, "notes_on_the_results": {"doubts": ["The search reached its limit of time before it had tried every likely hop, so a lower path is likelier than usual.", "The lowest form's or the saddle's largest moves, in the smaller cell and then in HSE06, add up to over 0.8 Å, so HSE06's value is less sure."]}, "warnings_in_any_run_including_those_set_aside": {"cutoff_below_recommended": "The cutoff of 420 eV is below the recommended 500 eV.", "changed_orbitals": "An atom's p, d or f electrons moved to other orbitals or atoms between two SCF runs.", "changed_spin": "The magnetic moment of an atom or the cell changed by 0.2 Bohr magnetons between two SCF runs.", "neb_electronic_states": "The barrier may be based on energies from two different electronic states.", "neb_end_point": "The last end point is at least 0.230 eV higher than another geometry on the same side of the energy maximum, so the barrier from this end point is underestimated.", "barrier_in_doubt": "The barrier may be inaccurate.", "gap_may_close": "At the last end point: The band gap may be spurious or overestimated because this calculation uses exact exchange with too few k-points.", "band_order_not_read": "Two electronic states cross at the path's highest point."}, "run_times": ["a first look at one charge, with several r²SCAN relaxations side by side, in our DFT code (81 atoms): 645 s on 16 vCPUs (AMD EPYC).", "a stretch of the search, which is many r²SCAN relaxations and elastic bands, in our DFT code, 4 runs (81 atoms): 3,253 to 8,773 s each on 16 vCPUs (AMD EPYC, Intel Xeon).", "a stretch of the search, which is many r²SCAN relaxations and elastic bands, in our DFT code, 6 runs (81 to 271 atoms): 6,556 to 11,407 s each on 32 vCPUs (AMD EPYC).", "r²SCAN single point, in our DFT code, 4 runs (81 atoms): 18 to 40 s each on 16 vCPUs (AMD EPYC).", "r²SCAN single point, at the higher cutoff and on the finer mesh, in our DFT code, 5 runs (271 atoms): 751 to 937 s each on 16 vCPUs (AMD EPYC, Intel Xeon).", "relaxations in r²SCAN and then in HSE06, in our DFT code, 2 runs (81 atoms): 166 to 220 s each on 16 vCPUs (AMD EPYC).", "elastic bands in r²SCAN and then in HSE06, with their ends' relaxations, in our DFT code, 3 runs (81 atoms): 2,274 to 14,740 s each on 16 vCPUs (AMD EPYC).", "HSE06 single point, in our DFT code (81 atoms): 134 s on 16 vCPUs (AMD EPYC)."]}